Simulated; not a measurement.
{"formula": "Cs2TeS3", "space_group": "P2_1/c", "property": "electric field gradients and quadrupole couplings", "method": {"name": "r²SCAN+rVV10", "program": "dft", "known_error": "In our tests on 74 crystals, 83 quadrupole couplings of various elements lay typically 10% from the measured ones, and within 25% four times in five, though small ones can be far off."}, "notes": ["The gradients are for atoms at rest. Vzz is the tensor's principal value of largest size. A coupling is the size of eQVzz/h, for the isotope's tabulated quadrupole moment Q (Stone, IAEA, INDC(NDS)-0833, 2021). A site's number counts its element's sites in the structure's order.", "Spin–orbit coupling is left out, which can move the gradients at and beside Te. In our tests it moved some heavy elements' by next to nothing, and Bi's in Bi₂Se₃ by over half.", "The remaining notes are on the crystal's structure and ground state.", "The gap in r²SCAN+rVV10 is typically 20 to 30% too narrow, by our tests."], "caution": "Some of these results are doubtful; see the notes after them.", "values": {"sites": {"Cs1": {"Vzz_1e21_V_per_m2": -3.85, "asymmetry": 0.64, "isotope": "133Cs", "quadrupole_coupling_size_MHz": 0.32, "highest_NQR_line_MHz": 0.066}, "Cs2": {"Vzz_1e21_V_per_m2": -4.59, "asymmetry": 0.94, "isotope": "133Cs", "quadrupole_coupling_size_MHz": 0.381, "highest_NQR_line_MHz": 0.074}, "Cs3": {"Vzz_1e21_V_per_m2": 7.19, "asymmetry": 0.5, "isotope": "133Cs", "quadrupole_coupling_size_MHz": 0.596, "highest_NQR_line_MHz": 0.124}, "Cs4": {"Vzz_1e21_V_per_m2": 2.7, "asymmetry": 0.81, "isotope": "133Cs", "quadrupole_coupling_size_MHz": 0.224, "highest_NQR_line_MHz": 0.045}, "Te1": {"Vzz_1e21_V_per_m2": -38.1, "asymmetry": 0.02}, "Te2": {"Vzz_1e21_V_per_m2": -38.8, "asymmetry": 0.06}, "S1": {"Vzz_1e21_V_per_m2": 21.5, "asymmetry": 0.03, "Vzz_axis": "towards a neighbouring Te", "isotope": "33S", "quadrupole_coupling_size_MHz": 36.1, "highest_NQR_line_MHz": 18.0}, "S2": {"Vzz_1e21_V_per_m2": 21.3, "asymmetry": 0.02, "Vzz_axis": "towards a neighbouring Te", "isotope": "33S", "quadrupole_coupling_size_MHz": 35.7, "highest_NQR_line_MHz": 17.8}, "S3": {"Vzz_1e21_V_per_m2": 20.4, "asymmetry": 0.05, "Vzz_axis": "towards a neighbouring Te", "isotope": "33S", "quadrupole_coupling_size_MHz": 34.3, "highest_NQR_line_MHz": 17.2}, "S4": {"Vzz_1e21_V_per_m2": 20.7, "asymmetry": 0.04, "Vzz_axis": "towards a neighbouring Te", "isotope": "33S", "quadrupole_coupling_size_MHz": 34.8, "highest_NQR_line_MHz": 17.4}, "S5": {"Vzz_1e21_V_per_m2": 19.9, "asymmetry": 0.05, "Vzz_axis": "towards a neighbouring Te", "isotope": "33S", "quadrupole_coupling_size_MHz": 33.4, "highest_NQR_line_MHz": 16.7}, "S6": {"Vzz_1e21_V_per_m2": 21.2, "asymmetry": 0.07, "Vzz_axis": "towards a neighbouring Te", "isotope": "33S", "quadrupole_coupling_size_MHz": 35.6, "highest_NQR_line_MHz": 17.8}}}, "structure": {"cell": {"a": 9.943, "b": 12.606, "c": 16.916, "beta": 124.8}, "sites": [["Cs", "4e", 0.1132, 0.1463, 0.0907], ["Cs", "4e", 0.1783, 0.1338, 0.8546], ["Cs", "4e", 0.1952, 0.587, 0.128], ["Cs", "4e", 0.3786, 0.7255, 0.417], ["Te", "4e", 0.2128, 0.03, 0.3873], ["Te", "4e", 0.4594, 0.6137, 0.7041], ["S", "4e", -0.0014, 0.6173, 0.2507], ["S", "4e", 0.073, 0.6172, 0.8933], ["S", "4e", 0.2012, 0.6379, 0.6758], ["S", "4e", 0.2552, 0.1391, 0.5128], ["S", "4e", 0.408, 0.5108, 0.5733], ["S", "4e", 0.4606, 0.2228, 0.3232]], "relaxed_in": "r²SCAN+rVV10", "starting_structure": "a calculated one from the Materials Project"}, "ground_state": {"method": "r²SCAN+rVV10", "program": "dft", "energy_above_hull_meV_per_atom": 0, "magnetic_order": "none"}, "notes_on_the_results": {"notes": ["By Löwdin's projections, S1's p orbital along the axis of Vzz holds 1.16 electrons, and the two across it 1.72 each on average; S2's p orbital along the axis of Vzz holds 1.17 electrons, and the two across it 1.72 each on average; S6's p orbital along the axis of Vzz holds 1.18 electrons, and the two across it 1.73 each on average. These counts move charge from anions to cations, so they compare only between sites with like neighbours, and to about 0.03 electron. In our tests such counts followed large changes of a gradient, but not always those of about 10%.", "Where the asymmetry is near 1, Vzz's sign and axis say little."]}, "run_times": {"this_property": ["r²SCAN+rVV10 single point with electric field gradients (48 atoms, 24 k-points): 45 s on 16 vCPUs (AMD EPYC).", "r²SCAN+rVV10 single point (48 atoms, 24 k-points): 69 s on 16 vCPUs (AMD EPYC).", "Together these used 30 vCPU-minutes."]}}